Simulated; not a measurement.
{"formula": "Sr3MnSi2O8", "space_group": "P-3m1", "property": "surface energy and band edges", "of": {"face": "(1 1 -2 0)", "termination": "2 O, with Sr3MnSi2O4 at 1.31 Å beneath it as cut"}, "method": {"name": "r²SCAN+U (U = 1.7 eV on Mn) on a slab, with HSE06 for the band edges that are marked so", "program": "dft", "known_error": "Magnets with a gap are untested, and on ten faces of other crystals ionisation energies were on average 0.8 eV too low in r²SCAN and 0.4 eV off in HSE06, and up to 1.7 and 1.1 too low. No slab in those tests had a U."}, "notes": ["The slab was started in the crystal's magnetic order, and no other was tried at the face.", "The band edges are the crystal's own, and leave out the face's states in the gap.", "The moments are sizes, for each element's outermost atoms, however deep those lie. Each is within a sphere whose radius is about 0.4 of its atom's shortest bond, so a change in that bond at the face changes the value by that alone.", "The cut parts a slightly buckled plane of atoms, and a face that ends in the whole plane can have very different values.", "The cut breaks 18.0 Sr–O (2.72 to 2.77 Å) and 6.0 Mn–O (2.15 Å) bonds per nm², besides 6.0 Sr–O (3.19 Å) contacts, for the two new faces together.", "With a U, the d or f electrons at a face may have several states, and no other was sought.", "The slab is bare and stoichiometric. A learned potential (PET-OMat) chose its cut and starting positions, from which r²SCAN+U relaxed it, with its middle held. A reconstruction may have been missed.", "The remaining notes are on the crystal's structure and ground state.", "In our tests on oxides of divalent Mn or Ni, the gap in r²SCAN with a U was mostly too narrow, by up to 1.8 eV.", "r²SCAN+U can choose the wrong magnetic order, or give one to a crystal that really has none."], "values": {"surface_energy_J_per_m2": 0.86, "ionisation_energy_eV": 5.36, "electron_affinity_eV": 1.26, "ionisation_energy_hse06_eV": 6.02, "electron_affinity_hse06_eV": 1.05, "gap_at_face_eV": 3.12, "empty_surface_states_below_conduction_bottom_eV": 0.98, "tensile_surface_stress_averaged_over_directions_N_per_m": 1.0, "outer_atoms_move_out_from_slab_middle_A": {"O": -0.08}, "moment_within_spheres_of_topmost_atoms_μB": {"Mn": 3.84}, "their_moment_within_spheres_in_the_crystal_μB": {"Mn": 4.24}}, "structure": {"cell": {"a": 5.519, "c": 6.988}, "sites": [["Sr", "1a", 0, 0, 0], ["Sr", "2d", "1/3", "2/3", 0.3425], ["Mn", "1b", 0, 0, 0.5], ["Si", "2d", "1/3", "2/3", 0.7852], ["O", "2d", "1/3", "2/3", 0.0131], ["O", "6i", 0.1754, 0.8246, 0.6928]], "relaxed_in": "r²SCAN+U (U = 1.7 eV on Mn)", "starting_structure": "a calculated one from the Alexandria database", "slab": {"atoms": 84, "thickness_A": 16.6, "surface_cell": {"a": 6.99, "b": 9.56, "gamma": 90.0}}}, "ground_state": {"method": "r²SCAN+U", "program": "dft", "energy_above_hull_meV_per_atom": 15, "magnetic_order": "antiferromagnetic"}, "run_times": {"this_property": ["The learned potential PET-OMat, first guess at the structure, which DFT may not use (28 atoms): 13 s on 4 vCPUs (AMD EPYC).", "The learned potential PET-OMat, screening and relaxations of candidate slabs, 4 runs: from 3.8 min (at most 96 atoms, 1 face) to 11 min (at most 200 atoms, 4 faces) on 16 vCPUs (AMD EPYC), summing to 29 min.", "r²SCAN+U relaxation in a fixed cell, 7 runs (spin-polarised, cell with vacuum): from 59 s (56 atoms, 6 k-points, 6 steps) to 11 min (140 atoms, 4 k-points, 10 steps) on 16 vCPUs, summing to 25 min.", "r²SCAN+U single point, 14 runs (spin-polarised): from 15 s (28 atoms, 45 k-points) to 4.0 min (140 atoms, 6 k-points, cell with vacuum) on 16 vCPUs (Intel Xeon), summing to 21 min.", "r²SCAN+U single point with band energies, 3 runs (spin-polarised, cell with vacuum): from 6.2 min (84 atoms, 9 k-points, bands at 17 k-points) to 13 min (140 atoms, 6 k-points, bands at 17 k-points) on 16 vCPUs (Intel Xeon), summing to 28 min.", "r²SCAN+U single point with band energies, 2 runs (28 atoms, 18 k-points, bands at 1 k-point, spin-polarised): 21 to 22 s each on 4 vCPUs (Intel Xeon).", "HSE06 single point with band energies (28 atoms, 18 k-points, bands at 3 k-points, spin-polarised): 84 s on 16 vCPUs (Intel Xeon).", "HSE06 single point, 3 runs (spin-polarised, cell with vacuum): from 5.2 min (56 atoms, 4 k-points) to 9.2 min (84 atoms, 4 k-points) on 16 vCPUs (Intel Xeon), summing to 20 min.", "Together these used 33 vCPU-hours.", "These runs were for 4 cuts of its faces together."]}}